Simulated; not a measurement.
{"formula": "Ag2HgCl4", "space_group": "I-4", "property": "refractive index and optical absorption", "method": {"name": "r²SCAN+rVV10 by independent particles, moved to HSE06's gap, without excitons, local fields, phonons or spin–orbit coupling", "program": "dft", "known_error": "In our tests on 54 crystals with direct gaps over 1.2 eV, it missed the refractive index measured below the gap by 3% on average, while Abbe numbers were about a quarter too high, and absorption near the edge was often only half the measured."}, "notes": ["If p, d or f levels of Hg form a band edge, spin–orbit coupling mixes them, which can brighten a weak or forbidden transition, though not one that parity forbids, and can shrink the spread between polarisations.", "The onsets share the error of HSE06's gap. In our tests on 80 compounds of Cu or Ag, HSE06 missed the measured gap by 0.35 eV on average, and was usually too narrow.", "The remaining notes are on the crystal's structure and ground state.", "r²SCAN+rVV10 puts Cu's and Ag's filled d levels too high, so such a compound's gap is typically 1 to 2 eV too narrow, and can close."], "caution": "The crystal's structure or ground state is in some doubt; see the notes after the results.", "values": {"refractive_index_at_long_wavelengths": 2.05, "electronic_permittivity": 4.21, "refractive_index_at_589_nm": 2.16, "refractive_index_at_589_nm_by_polarisation": {"across c": 2.22, "along c": 2.02}, "birefringence_at_long_wavelengths": 0.175, "birefringence_at_589_nm": 0.198, "abbe_number": null, "onset_of_direct_absorption_at_1_per_μm_eV": 2.72, "onset_above_band_gap_eV": 0.66, "onset_of_direct_absorption_at_10_per_μm_eV": 3.58, "direct_absorption_at_589_nm_per_μm": 0, "efficiency_of_an_ideal_solar_cell_0.5_μm_thick_by_direct_absorption_percent": 9.7}, "structure": {"cell": {"a": 6.564, "c": 7.774}, "sites": [["Ag", "2a", 0, 0, 0], ["Ag", "2c", 0, 0.5, 0.25], ["Hg", "2b", 0, 0, 0.5], ["Cl", "8g", 0.2302, 0.2608, 0.6424]], "relaxed_in": "r²SCAN+rVV10", "starting_structure": "a calculated one from the Open Quantum Materials Database"}, "ground_state": {"method": "r²SCAN+rVV10", "program": "dft", "energy_above_hull_meV_per_atom": 71, "magnetic_order": "none"}, "notes_on_the_results": {"notes": ["Every transition is moved up by 1.01 eV, which makes the least direct gap 2.30 eV, as in HSE06. The band gap in HSE06 is 2.06 eV, and without phonons nothing is absorbed between the two.", "The transition across r²SCAN+rVV10's least direct gap, at Γ, is weak: its Kane energy 2|p|²/m is 0.25 eV, as a mean over polarisations (0.00 across c and 0.75 along c). The first transition at that point whose mean Kane energy is 1 eV or more lies 0.55 eV higher.", "Direct absorption that is under 1 per μm, but can still matter in a thick piece, begins at the least direct gap of 2.30 eV.", "Some polarisation reaches 1 per μm at 2.33 eV, and at 2.79 eV all of them do, a spread of 0.46 eV. By axis, it is first reached at 2.79 eV across c and 2.33 eV along c. In between, the strongest absorption falls back to 1.6 per μm, at 2.74 eV.", "Up to 9 eV, the mean ε₂, smoothed by 0.1 eV, has a peak of 2.7 at 4.4 eV.", "The mean index rises by 0.1011 from 656 to 486 nm, for an Abbe number of 11.4, which doesn't count, since the crystal absorbs at or near those wavelengths.", "Sunlight (AM1.5G) offers 13.2 mA/cm² above the band gap of 2.06 eV, of which a film 500 nm thick on a mirror, with no reflection at its front, absorbs 6.0 by direct transitions. With only the radiative loss of a perfect absorber with that gap, a film's efficiency would be 9.7%.", "The remaining notes are on the crystal's structure and ground state.", "The crystal's relaxation moved far from the starting structure."]}, "run_times": {"this_property": ["HSE06 single point with band energies (7 atoms, 108 k-points, bands at 2 k-points): 35 s on 16 vCPUs (Intel Xeon).", "r²SCAN+rVV10 single point with independent-particle optics (7 atoms, 108 k-points, 75 bands, k·p interpolation between the k-points): 27 s on 4 vCPUs (Intel Xeon).", "r²SCAN+rVV10 single point with independent-particle optics (7 atoms, 108 k-points, 1 k-point for the optics, 11 empty bands): 15 s on 4 vCPUs (Intel Xeon).", "Together these used 12 vCPU-minutes."]}}